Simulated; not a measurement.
{"formula": "ZnSiAs2", "space_group": "I-42d", "property": "Bader charges", "method": {"name": "r²SCAN, with Bader's analysis of the density", "program": "our DFT code", "known_error": "In our tests on over 100 crystals, our DFT code's and VASP's mean charges of an element differed by 0.01 e in the median, and by about 0.3 e at most, in perchlorates, where our DFT code's match a calculation with all the electrons."}, "notes": ["A Bader charge is not an oxidation state: in a salt it's usually smaller, and in an alloy it also counts how the atoms share the space.", "Our own script averages the atoms' charges, and gives any maximum of the density on a bond between two like atoms of a non-metal or metalloid to those atoms.", "The remaining notes are on the crystal's structure and ground state.", "The gap in r²SCAN is typically 20 to 30% too narrow, by our tests."], "values": {"mean_charges_e": {"Zn": 0.59, "Si": 1.32, "As": -0.96}, "mean_basin_volumes_Å3": {"Zn": 15.6, "Si": 13.6, "As": 28.3}}, "structure": {"cell": {"a": 5.606, "c": 10.926}, "sites": [["Zn", "4a", 0, 0, 0], ["Si", "4b", 0, 0, 0.5], ["As", "8d", 0.2628, 0.25, 0.125]], "relaxed_in": "r²SCAN", "starting_structure": "a calculated one from the Materials Project"}, "ground_state": {"method": "r²SCAN", "program": "our DFT code", "energy_above_hull_meV_per_atom": 0, "magnetic_order": "none"}, "run_times": {"this_property": ["Our DFT code, r²SCAN single point with Bader charges (8 atoms, 245 k-points): 27 s on 4 vCPUs (Intel Xeon)."]}}